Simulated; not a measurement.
{"formula": "BiCO3", "space_group": "R-3m", "property": "Bader charges", "method": {"name": "r²SCAN+rVV10, with Bader's analysis of the density", "program": "our DFT code", "known_error": "In our tests on over 100 crystals, our DFT code's and VASP's mean charges of an element differed by 0.01 e in the median, and by about 0.3 e at most, in perchlorates, where our DFT code's match a calculation with all the electrons."}, "notes": ["A Bader charge is not an oxidation state: in a salt it's usually smaller, and in an alloy it also counts how the atoms share the space.", "Our own script averages the atoms' charges, and gives any maximum of the density on a bond between two like atoms of a non-metal or metalloid to those atoms.", "The values leave out spin–orbit coupling.", "The remaining notes are on the crystal's structure and ground state.", "Without spin–orbit coupling, a wide gap in r²SCAN+rVV10 of an oxide of Bi is typically within about 10% of the measured edge of absorption.", "With spin–orbit coupling a gap in r²SCAN+rVV10 is usually too narrow, so it needn't be nearer the real one than the gap without."], "values": {"mean_charges_e": {"Bi": 1.44, "C": 2.34, "O": -1.26}, "mean_basin_volumes_Å3": {"Bi": 22.7, "C": 3.1, "O": 13.6}}, "structure": {"cell": {"a": 5.049, "c": 18.066}, "sites": [["Bi", "6c", 0, 0, 0.0857], ["C", "6c", 0, 0, 0.4153], ["O", "18h", 0.1467, 0.8533, 0.4157]], "relaxed_in": "r²SCAN+rVV10", "starting_structure": "a calculated one from the Alexandria database"}, "ground_state": {"method": "r²SCAN+rVV10", "program": "our DFT code", "energy_above_hull_meV_per_atom": 63, "magnetic_order": "none"}, "notes_on_the_results": {"notes": ["The remaining notes are on the crystal's structure and ground state.", "The crystal's relaxation began in space group C2/m with 10 atoms in the primitive cell, and ended within 0.03 Å of the higher symmetry of space group R-3m."]}, "run_times": {"this_property": ["Our DFT code, r²SCAN+rVV10 single point with Bader charges (10 atoms, 300 k-points): 16 s on 4 vCPUs (AMD EPYC)."]}}